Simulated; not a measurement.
{"formula": "FrCuMnF6", "space_group": "P-1", "property": "relaxed structure and formation energy", "method": {"name": "r²SCAN+U (U = 1.7 eV on Mn)", "program": "dft", "known_error": "On oxides and halides with a U in our tests, it missed measured formation enthalpies by 0.03 eV per atom and volumes by 1% on average."}, "notes": ["The values with spin–orbit coupling rest on a further run, with no atom moved and the spins started along c. All the others leave it out.", "The hull is built from a list of measured and predicted phases of these elements, in the same method. Most of those were relaxed by a learned potential and then loosely by DFT, which in a few left the potential's cell as it was.", "The energies of the metals with a U, and of O₂, F₂ and Cl₂, each have a shift that is fitted to measured formation enthalpies.", "In our tests on fluorides of Cr and Co, the method favoured the metal's higher valence by about 0.2 eV per metal atom, which bears on the energy above the hull.", "A label such as Cu1 counts that element's sites, in the structure's order.", "Nearly all the compounds of Fr from which the hull is built are copies of like elements' compounds, so a missing competing phase is likelier than usual.", "Francium has no stable isotope, so this crystal is radioactive.", "r²SCAN+U can choose the wrong magnetic order, or give one to a crystal that really has none.", "With a U, an order of the d orbitals can distort a crystal far more than it really does."], "caution": "Some of these results are doubtful; see the notes after them.", "structure": {"cell": {"a": 7.152, "b": 7.255, "c": 7.457, "alpha": 62.13, "beta": 62.31, "gamma": 61.79}, "sites": [["Fr", "2i", 0.3804, 0.3733, 0.3616], ["Cu", "1a", 0, 0, 0], ["Cu", "1d", 0.5, 0, 0], ["Mn", "1b", 0, 0, 0.5], ["Mn", "1c", 0, 0.5, 0], ["F", "2i", 0.0441, 0.0935, 0.6668], ["F", "2i", 0.067, 0.6627, 0.7095], ["F", "2i", 0.0792, 0.6768, 0.0533], ["F", "2i", 0.3013, 0.9315, 0.3527], ["F", "2i", 0.3041, 0.9508, 0.9252], ["F", "2i", 0.3343, 0.3025, 0.9449]], "relaxed_in": "r²SCAN+U (U = 1.7 eV on Mn)", "before_relaxation": {"source": "a guess, made by putting other elements into another crystal's structure, with its cell estimated from like compounds, by learned potentials and a fit to DFT's volumes", "space_group": "Imma", "cell": {"a": 7.091, "b": 7.716, "c": 10.461}, "sites": [["Fr", "4e", 0, 0.25, 0.6183], ["Cu", "4c", 0.25, 0.25, 0.25], ["Mn", "4a", 0, 0, 0], ["F", "4e", 0, 0.25, 0.3176], ["F", "4e", 0, 0.25, 0.9315], ["F", "16j", 0.1901, 0.0527, 0.1198]]}}, "values": {"formation_energy_eV_per_atom": -2.592, "energy_above_hull_meV_per_atom": 0, "band_gap_eV": 1.18, "gap_is_direct": false, "least_direct_gap_eV": 1.28, "density_g_per_cm3": 5.28, "volume_Å3_per_atom": 15.91, "magnetic_order": "ferrimagnetic", "kind_of_order_is_decided_in_this_method": false, "net_moment_μB_per_formula_unit": 4.0, "formation_energy_with_spin_orbit_eV_per_atom": -2.592, "band_gap_with_spin_orbit_eV": 1.18, "dimensions_of_bonding": 3, "is_polar": false, "nearest_neighbours_Å": {"Mn–F": 1.84, "Cu–F": 1.87, "Fr–F": 3.16}, "neighbours": {"Fr": "12 F at 3.16 to 3.64 Å [4 more F at 3.79 to 3.90 Å]", "Cu1": "6 F (2 at 1.87, 2 at 2.01 and 2 at 2.15 Å) [CuF₆ octahedron, uneven bonds, angles 86 to 94°]", "Cu2": "6 F (2 at 1.88, 2 at 1.95 and 2 at 2.27 Å) [CuF₆ octahedron, uneven bonds, angles 85 to 95°]", "Mn1": "6 F (2 at 1.84, 2 at 1.86 and 2 at 2.16 Å) [MnF₆ octahedron, uneven bonds]", "Mn2": "6 F (4 at 1.87 and 2 at 2.08 Å) [MnF₆ octahedron, uneven bonds, angles 86 to 94°]", "F1 and F3": "1 Mn at 1.86 to 1.87 Å, 1 Cu at 2.01 to 2.15 Å (Mn–F–Cu 136 to 138°) and 2 Fr (1 at 3.19 to 3.21 and 1 at 3.60 to 3.64 Å)", "F2": "2 Mn at 1.87 and 2.16 Å (141° apart) and 3 Fr (1 at 3.38, 1 at 3.62 and 1 at 3.63 Å)", "F4": "1 Mn at 1.84 Å, 1 Cu at 2.27 Å (Mn–F–Cu 133°) and 2 Fr at 3.16 and 3.54 Å", "F5": "2 Cu at 1.87 and 1.95 Å (139° apart) and 1 Fr at 3.22 Å", "F6": "1 Cu at 1.88 Å, 1 Mn at 2.08 Å (Cu–F–Mn 138°) and 2 Fr at 3.18 and 3.55 Å"}, "shortest_distances_of_other_pairs_Å": {"Cu–Cu": 3.58, "Cu–Mn": 3.63, "Mn–Mn": 3.8}, "lowest_mixture_of_other_formulas": [{"formula": "FrMnF4", "space_group": "P2/c", "share_of_atoms": 0.667, "formation_energy_eV_per_atom": -2.946, "structure_is_by_analogy": true}, {"formula": "CuF2", "space_group": "P2_1/c", "share_of_atoms": 0.333, "formation_energy_eV_per_atom": -1.847, "structure_is_from": "the Materials Project"}], "energy_above_that_mixture_meV_per_atom": -13}, "notes_on_the_results": {"notes": ["No distortion of lower symmetry was looked for, except any that an order of spins or orbitals brings, so the crystal may be unstable against one.", "The crystal's relaxation began in space group Imma with 18 atoms in the primitive cell, and didn't keep that symmetry.", "Through its 6 F, each Cu shares corners with 2 Cu (Cu–F–Cu 139°) and 4 Mn. Through its 6 F, each Mn shares corners with 4 Cu and 2 Mn (Mn–F–Mn 141°). That count leaves out Fr.", "The formation energy is relative to bcc Fr (a calculated form, as the solid has never been made), fcc Cu, Mn's fitted energy and F₂'s fitted energy.", "Another structure of this formula, one built by analogy with a form of CsCuMnF₆, in space group Imma, lies 12 meV per atom above the crystal.", "The magnetic order is undecided, since an order that lay near or below parallel spins in rougher runs has no final run on this structure.", "Occupations of the d shells' natural orbitals, out of 1 for each spin, with U = 1.7 eV on Mn: Mn2, majority 1.00 × 2, 0.99, 0.98, 0.38 and minority 0.20, 0.13, 0.08, 0.06 × 2; Mn1, majority 1.00 × 2, 0.99, 0.97, 0.39 and minority 0.22, 0.11, 0.09, 0.07, 0.06.", "The electrons with a U may settle in several states, and this is the lowest that a search found in this cell. The orbitals with a U have less symmetry than the starting structure, and the atoms were free to follow.", "The band gap runs from the top of the valence bands at a point near k = (0.22, 0.43, 0.61) in the majority spin to the bottom of the conduction bands at the zone-boundary point k = (0.5, 0, 0) in the other. The least direct gap within one spin lies at a point near k = (0.2, 0.3, −0.3). Here k is in the reciprocal axes of the conventional cell.", "The crystal has moments on Cu, which has no U, and in our tests on such compounds the gap in r²SCAN+U was typically a third of HSE06's."]}, "run_times": {"relaxation_and_ground_state": ["r²SCAN+U single point, 5 runs (18 atoms, spin-polarised): from 65 s (72 k-points, light settings) to 3.1 min (45 k-points) on 4 vCPUs (Intel Xeon), summing to 9.0 min.", "r²SCAN+U single point, 133 runs (spin-polarised): from 13 s (18 atoms, 36 k-points, light settings) to 10 min (36 atoms, 75 k-points) on 16 vCPUs, summing to 4.2 h.", "r²SCAN+U single point, 3 runs (72 atoms, spin-polarised): from 6.2 min (40 k-points) to 14 min (48 k-points) on 32 vCPUs (Intel Xeon), summing to 32 min.", "r²SCAN+U search for the lowest filling of the orbitals, 4 runs (spin-polarised, light settings): from 72 s to 2.5 min (both of those: 18 atoms, 12 k-points) on 4 vCPUs (Intel Xeon), summing to 7.7 min.", "r²SCAN+U search for the lowest filling of the orbitals (18 atoms, 12 k-points, spin-polarised, light settings): 11 s on 16 vCPUs (Intel Xeon).", "r²SCAN+U relaxation, 19 runs (spin-polarised): from 2.5 min (18 atoms, 144 k-points, 9 steps) to 60 min (36 atoms, 32 k-points, 22 steps) on 16 vCPUs, summing to 5.1 h.", "r²SCAN+U single point with band energies, 4 runs (18 atoms, spin-polarised): from 50 s (3×3×3 k-mesh, bands at 19 k-points) to 4.2 min (150 k-points, bands at 115 k-points) on 16 vCPUs (Intel Xeon), summing to 7.3 min.", "r²SCAN+U+SOC single point with band energies (18 atoms, 3×3×3 k-mesh, bands at 19 k-points): 2.1 min on 16 vCPUs (Intel Xeon).", "Together these used 171 vCPU-hours."]}}